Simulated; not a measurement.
{"formula": "Nb9O21(PO4)", "space_group": "I-4", "property": "point defect", "of": {"defect": "interstitial Nb"}, "method": {"name": "HSE06 supercell at one k-point, with the atoms held where r²SCAN left them after a search in PBEsol, and corrected for its size", "program": "VASP 6.6.1, with our DFT code for the band gap and the permittivities, and pydefect 0.10.1 for the correction"}, "notes": ["VASP then ran HSE06 on four of the defect's structures and on the perfect cell, with the atoms held. Those are the states that were stable in r²SCAN or might become so, with any other spin that lay lowest in PBEsol but that neither of the two could hold, and the hybrid hasn't tested any other charge. The valence-band top is the perfect cell's highest level, moved by r²SCAN's step from its k-point to the true top, and the gap of 3.7 eV is HSE06's by our DFT code.", "Each charge's spin was chosen at a k-point that splits degenerate levels, and in PBEsol unless another came close there, so a higher one may be the true one. Only its likeliest places were calculated, so a lower one may have been missed. Only the nearest neighbours are listed, so longer bonds may be left out.", "In such a compound of Nb, HSE06's gap may be too wide as well as too narrow, and the levels' depths err with it.", "The remaining notes are on the crystal's structure and ground state.", "The gap in r²SCAN is typically 20 to 30% too narrow, by our tests."], "caution": "Some of these results are doubtful; see the notes after them.", "values": {"host_band_gap_eV": 3.69, "stable_charges": null, "transition_levels": [{"charges": "+5/+4", "above_valence_band_eV": 3.01, "below_conduction_band_eV": 0.67}, {"charges": "+4/+3", "above_valence_band_eV": 3.61, "below_conduction_band_eV": 0.08}, {"charges": "+3/+2", "above_valence_band_eV": null, "below_conduction_band_eV": null}, {"charges": "+2/+1", "above_valence_band_eV": null, "below_conduction_band_eV": null}, {"charges": "+1/0", "above_valence_band_eV": null, "below_conduction_band_eV": null}]}, "structure": {"cell": {"a": 15.671, "c": 3.823}, "sites": [["Nb", "2a", 0, 0, 0], ["Nb", "8g", 0.1093, 0.2181, -0.0068], ["Nb", "8g", 0.1131, 0.6709, -0.0036], ["P", "2c", 0, 0.5, 0.25], ["O", "2b", 0, 0, 0.5], ["O", "8g", 0.0106, 0.7198, -0.0097], ["O", "8g", 0.0508, 0.4352, 0.469], ["O", "8g", 0.053, 0.116, -0.0023], ["O", "8g", 0.1128, 0.252, 0.4912], ["O", "8g", 0.1554, 0.3553, -0.0095], ["O", "8g", 0.1753, 0.7799, 0.0175]], "relaxed_in": "r²SCAN", "starting_structure": "a measured one from the Crystallography Open Database"}, "ground_state": {"method": "r²SCAN", "program": "our DFT code", "energy_above_hull_meV_per_atom": 0, "magnetic_order": "none"}, "notes_on_the_results": {"notes": ["By its imaginary polar vibration the perfect crystal would distort at 0 K, and these numbers are for the undistorted form.", "Charges from +5 to +1 were calculated, in a supercell of 105 atoms whose images lie 11.5 Å apart. There, at one mean-value k-point, away from Γ, VASP relaxed eight defect structures with PBEsol, and then, with r²SCAN, the best at each charge that the defect held. A relaxation stops, often at its first step in the second functional, once it is predicted to gain under 4 meV more in the first or 8 meV in the second, and that gain is counted. One that runs out of steps may have up to 50 meV left. The size correction (after Kumagai and Oba) uses a static permittivity taken as 49 to over 200 by axis. In our DFT code's perturbation theory with r²SCAN a polar vibration is imaginary, at 150i cm⁻¹, so the crystal has no static permittivity of its own, and that vibration is taken as real and very soft.", "As the Fermi level rises through the gap, the defect's charge seems to go from +5 to +4, then +3, then +2, then +1, then 0. (+5/+4) lies 3.01 eV above the valence-band top and 0.67 eV below the conduction-band bottom. (+4/+3) lies 3.61 eV above the valence-band top and 0.08 eV below the conduction-band bottom. (+3/+2) isn't settled: at a charge of +2, its electron might trap itself in so polar a crystal, and no distortion that would trap it was calculated. (+2/+1) isn't settled: at a charge of +2, its electron might trap itself in so polar a crystal, and no distortion that would trap it was calculated. (+1/0) isn't settled: at a charge of +1, a further electron may well be held like the one before it, but this method can't show by how much. It isn't known whether the defect can turn negative.", "Counting from the valence-band top, the study from r²SCAN's energies, in the same gap, has (+5/+4) at 2.98 eV; (+4/+3) unsettled at 3.57 eV; (+3/+2) not settled; (+2/+1) not settled; (+1/0) not settled. That study's energy at a charge of +4 isn't plain r²SCAN's, whose self-interaction tends to spread a carrier. The trapped electron's energy is taken from its orbital, as calculated in the same structure without that carrier. Not all of that study's levels are settled.", "At a charge of +3, it has 7 O at 2.08 to 2.24 Å, and 4 O atoms have moved 0.6 to 0.7 Å towards it. At a charge of +4, with one unpaired electron and 86% of the atoms' spin on one Nb, it has 7 O at 2.09 to 2.20 Å, and 4 O atoms have moved 0.6 to 0.8 Å towards it. At a charge of +5, it has 7 O at 2.01 to 2.19 Å, and 4 O atoms have moved 0.8 to 1.0 Å towards it.", "With self-interaction taken out, the study in r²SCAN traps an electron 0.70 eV from the conduction-band bottom, at a charge of +4. Methods can differ by half an eV or more on such a carrier, even on one structure.", "Where Nb has a partly filled d or f shell, its levels are less sure, since its structures and spins come from semilocal functionals, and a hybrid too can misplace such a shell. At a charge of +5 the correction for the cell's size is 0.8 eV. It takes the charge as a point, and hasn't been tested here at so high a charge, so what rests on that state is less sure than usual.", "Another form of this crystal is 1 meV per atom lower, so this one may be unstable to a distortion that this supercell can't hold."], "on_the_method": {"known_error": "This sort of defect wasn't checked systematically, but donors' levels deeper than 0.1 eV were 0.3 eV from measured ones on average, and anion vacancies' 0.5 eV."}}, "run_times": {"this_property": ["Our DFT code, r²SCAN single point (35 atoms, 24 k-points): 21 s on 4 vCPUs (AMD EPYC).", "Our DFT code, HSE06 single point with band energies (35 atoms, 24 k-points, bands at 4 k-points): 5.2 min on 16 vCPUs (AMD EPYC).", "Our DFT code, r²SCAN single point with band energies (35 atoms, 40 k-points, bands at 4 k-points): 15 s on 16 vCPUs (AMD EPYC).", "Our DFT code, r²SCAN DFPT Γ-point phonons, permittivity and Born charges with their ground state (35 atoms, 40 k-points, further k-points of its own for the field's response): 3.6 min on 16 vCPUs (AMD EPYC).", "pydefect, finite-size charge corrections, 23 runs: 2 to 8 s each on 4 vCPUs (AMD EPYC), summing to 89 s.", "Its runs, timed or not, include those on the perfect crystal, and the semilocal search for the defect's structures."]}}